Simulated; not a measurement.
{"formula": "Ba2ZnO3", "space_group": "C2/c", "property": "Bader charges", "method": {"name": "r²SCAN, with Bader's analysis of the density", "program": "our DFT code", "known_error": "In our tests on over 100 crystals, our DFT code's and VASP's mean charges of an element differed by 0.01 e in the median, and by about 0.3 e at most, in perchlorates, where our DFT code's match a calculation with all the electrons."}, "notes": ["A Bader charge is not an oxidation state: in a salt it's usually smaller, and in an alloy it also counts how the atoms share the space.", "Our own script averages the atoms' charges, and gives any maximum of the density on a bond between two like atoms of a non-metal or metalloid to those atoms.", "The remaining notes are on the crystal's structure and ground state.", "The gap in r²SCAN is typically 20 to 30% too narrow, by our tests."], "values": {"mean_charges_e": {"Ba": 1.51, "Zn": 1.17, "O": -1.4}, "mean_basin_volumes_Å3": {"Ba": 23.7, "Zn": 10.8, "O": 15.4}}, "structure": {"cell": {"a": 5.85, "b": 11.374, "c": 12.583, "beta": 93.3}, "sites": [["Ba", "8f", 0.2336, 0.2051, 0.3474], ["Ba", "8f", 0.2409, 0.1037, 0.925], ["Zn", "8f", 0.2294, 0.4983, 0.8362], ["O", "4e", 0, 0.0031, 0.25], ["O", "4e", 0, 0.4063, 0.25], ["O", "8f", 0.1817, 0.3297, 0.8669], ["O", "8f", 0.2271, 0.0985, 0.5352]], "relaxed_in": "r²SCAN", "starting_structure": "a measured one from the Crystallography Open Database"}, "ground_state": {"method": "r²SCAN", "program": "our DFT code", "energy_above_hull_meV_per_atom": 0, "magnetic_order": "none"}, "run_times": {"this_property": ["Our DFT code, r²SCAN single point with Bader charges (24 atoms, 120 k-points): 26 s on 16 vCPUs (AMD EPYC)."]}}